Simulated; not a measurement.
{"title": "Oxidant's insertion, on α-cristobalite SiO₂(101) with 4.9 single silanols per nm²: first InMe₂(dmp) binds at O–H and loses Me as CH₄; and in this step O₃ enters the grafted atom's bond to Me", "sort": "oxidant's insertion", "process": "Steps of this sort occur in a co-reactant's half-cycle of atomic layer deposition. These molecules and this surface are one of many combinations that were calculated for comparison, and need not be a working process.", "equation": "O–InMe(dmp)* + O₃ → O–In(dmp)(OOOMe)*", "notation": "A star marks what is bound to the surface. The atoms before a grafted atom count the surface's hydrogens that its ligands have taken, and it may be bonded to more. Me is methyl and dmp is 3-dimethylaminopropyl.", "surface": "α-cristobalite SiO₂(101) with 4.9 single silanols per nm², carrying the product of O–H* + InMe₂(dmp) → O–InMe(dmp)* + CH₄. Its In atom is bonded to one O of the face's own", "molecules": ["InMe₂(dmp), (3-dimethylaminopropyl)dimethylindium (DADI)", "O₃, ozone"], "series": [{"series": "on α-cristobalite SiO₂(101) with 4.9 single silanols per nm²: first a precursor of In binds at O–H and loses Me as CH₄; and in this step O₃ enters the grafted atom's bond to Me", "what_changes": "the rest of the precursor", "here": "InMe₂(dmp)"}], "method": {"slab": "The slab was cut from the bulk crystal, with two sheets of tetrahedra. Its lowest layers are held at the bulk's places, and their cut bonds are capped with H. Its top was annealed with the learned potential PET-MAD-S 1.6, and r²SCAN+rVV10 then chose among several forms. The cell has r²SCAN+rVV10's own lattice constants. For this record DFT relaxed all but the 40 held atoms of the slab's 134 (InSi₃₂C₆H₃₀NO₆₄), in a periodic cell of 12.86 by 12.86 Å at 99° (1.63 nm²) that is 25 Å high.", "dft": "Plane-wave PAW DFT in our DFT code, with a cutoff of 540 eV (around which the plane waves fade out), the Γ point alone, Gaussian smearing of 0.01 eV and a dipole correction. Each gas is one molecule in a box, at the same cutoff. Structures were converged on r²SCAN+rVV10's own forces, to 0.03 eV/Å unless a doubt says otherwise, by our optimiser, in which a learned potential only chooses the next point. Each energy is then a single point with a search for lower electronic states, magnetic ones included. The values in HSE06-D3(BJ), rev-vdW-DF2, RPBE and ωB97M-V are such single points on r²SCAN+rVV10's structures, and not those methods' own minima or saddles. RPBE has no dispersion term, so can put a state that dispersion binds, as it does a large adsorbed molecule, far too high.", "search": "Paths were searched with the potential PET-MAD (PET-MAD-S 1.6, learned from r²SCAN without spin), with D3(BJ) added. From 1 choice of reacting atoms it relaxed 331 poses with the bonds half made, tried to climb from 48 of them to saddles, and drove the bonds from 30 other starts, and found 27 paths, repeats included. A second learned potential made 144 further searches for saddles and relaxed 200 poses of the adsorbed gas. 3 of the lowest paths were then tried in DFT. A path, or another reaction altogether, may exist.", "zero_point_terms": "They are harmonic, from the vibrations of 13 atoms at and around the reacting bonds, with all the others held. Each is for r²SCAN+rVV10's own states, and needn't suit a method whose value is between others."}, "known_errors": ["This sort of step hasn't been checked against measurements. Where 17 of our saddles' energies from the gas were set against experiments, mostly for small molecules on silicon and metals, r²SCAN+rVV10 was off by 0.38 eV on average (70% of their mean size), and too low in 16. On the same structures the error was 0.30 eV (55%) in rev-vdW-DF2, 0.28 eV (51%) in RPBE.", "In 97 random steps of this kind, searched with one potential, a second search with twice the tries found a path more than 0.1 eV lower, or one with no barrier, in 16, where barriers averaged 0.9 eV. Three slower ones hadn't ended, and neither search can find a mechanism that wasn't among its routes.", "On our structures, mostly of non-metals, VASP's single points repeated 133 of r²SCAN+rVV10's barriers to 0.008 eV on average (1% of their mean size), and 159 reaction energies to 0.012 eV (1%). A finer k-mesh moved such values by under 0.01 eV on average (under 1%), and by 0.17 eV at most.", "Energies are electronic ones, extrapolated to no smearing, with no zero-point, thermal or entropy terms and no spin–orbit coupling. They hold for this slab and coverage, and the slab's size wasn't varied for this case."], "doubts": ["Ozone is partly a diradical, which one determinant describes poorly, so its barriers are less sure than the others'.", "Some of these results are doubtful; see the notes after them."], "reacting_bonds": {"where_the_product's_search_began": "with an end oxygen going to each atom", "bonds_to_form": ["In112–O135", "C113–O137"], "bonds_to_break": ["In112–C113"]}, "outcome": "No path for this step was found, so the barrier is unknown. One search ended thus: “The search hadn't ended after 540 DFT calculations.” The surface after the step is the product that the potential put first, relaxed by DFT. The lowest product found is another.", "values": [{"quantity": "barrier", "definition": "No path was found.", "eV": null}, {"quantity": "adsorption energy, with the surface already a radical", "definition": "The energy of the adsorbed complex less that of the reactants apart. In that state the surface already has unpaired spins, so the gas isn't merely adsorbed. Only places near the reacting sites were searched.", "eV": {"r²SCAN+rVV10": -0.81, "HSE06-D3(BJ)": -0.4, "rev-vdW-DF2": -0.39, "RPBE": 0.17, "ωB97M-V": -0.39}, "agreement": "The slab's 4 methods with dispersion agree on the sign, and span 0.42 eV, or 52% of r²SCAN+rVV10's value. RPBE, without dispersion, has the opposite sign to r²SCAN+rVV10.", "zero_point_term_to_add_eV": {"r²SCAN+rVV10": 0.02}}, {"quantity": "reaction energy", "definition": "The energy of the surface after the step less that of the reactants apart. It's negative where the step releases energy.", "eV": {"r²SCAN+rVV10": -3.06, "HSE06-D3(BJ)": -2.98, "rev-vdW-DF2": -2.73, "RPBE": -2.29, "ωB97M-V": -3.19}, "agreement": "The slab's 4 methods with dispersion agree on the sign, and span 0.46 eV, or 15% of r²SCAN+rVV10's value. RPBE, without dispersion, has the same sign as r²SCAN+rVV10.", "zero_point_term_to_add_eV": {"r²SCAN+rVV10": 0.16}}, {"quantity": "reaction energy to the lowest product found", "definition": "The same equation's energy, to the lowest product of a separate search over sites and conformers, which a learned potential proposed and DFT relaxed. No path to that product was calculated. This case's series take this value. Its route or site, before it relaxed: with an end oxygen going to each atom. In it In112 is bonded to O98, O135, C117, N120 and O104; C113 is bonded to H116, H114, H115 and O137; O135 is bonded to O136 and In112; O137 is bonded to C113 and O136.", "eV": {"r²SCAN+rVV10": -3.19, "HSE06-D3(BJ)": -3.11, "rev-vdW-DF2": -2.88, "RPBE": -2.43, "ωB97M-V": -3.28}, "agreement": "The slab's 4 methods with dispersion agree on the sign, and span 0.40 eV, or 13% of r²SCAN+rVV10's value. RPBE, without dispersion, has the same sign as r²SCAN+rVV10."}], "states": {"about": "All of these are r²SCAN+rVV10's, unless a key names another method. An atom's number is its place in the cell, and a bonded neighbour is any atom within about 1.3 times the sum of the covalent radii, which at a saddle can be a mere contact. Energies count from the surface before the step, with any arriving gas far away. Stiff vibrations are the harmonic ones above 1300 cm⁻¹, of the atoms around the reacting bonds alone. Atoms' moments are Hirshfeld's. A slab's gap and edges are those of the whole thin slab at its k-points, surface states and underside included, so they aren't the material's own. Where a molecule has no bound empty level, its LUMO is a state of its box. The dipole is the whole cell's, and is positive where its positive end is on top.", "in_order": [{"state": "the surface before the step", "is": "a minimum", "lengths_Å": {"In112–C113": 2.14}, "stiff_vibrations_per_cm": [1442, 1445, 1454, 3043, 3075, 3126, 3128, 3134], "bonded_neighbours_Å": {"In112": "O98 2.12, C113 2.14, C117 2.17, N120 2.41", "C113": "H116 1.09, H114 1.09, H115 1.09, In112 2.14"}, "bader_charges_e": {"In112": 1.43, "C113": -0.36}, "gap_eV": {"r²SCAN+rVV10": 4.76, "HSE06-D3(BJ)": 5.44}, "band_edges_from_the_vacuum_eV": {"r²SCAN+rVV10": {"highest_filled": -5.77, "lowest_empty": -1.0}, "HSE06-D3(BJ)": {"highest_filled": -6.3, "lowest_empty": -0.85}}, "dipole_e_Å": 0.52}, {"state": "the arriving gas", "is": "a molecule of O₃", "bonded_neighbours_Å": {"O135": "O136 1.27", "O137": "O136 1.27"}, "bader_charges_e": {"O135": -0.1, "O137": -0.1}, "moments_muB": {"molecule": 0.0, "O135": 0.34, "O137": -0.34}, "homo_lumo_gap_eV": {"r²SCAN+rVV10": 2.37, "HSE06-D3(BJ)": 4.42}}, {"state": "the adsorbed complex", "is": "a minimum off the path, the lowest that was found with the gas whole, which may lie at another site", "energy_eV": -0.81, "lengths_Å": {"O137–In112": 2.29, "O135–H108": 1.53}, "stiff_vibrations_per_cm": [1440, 1441, 1453, 3039, 3131, 3134, 3144, 3264], "bonded_neighbours_Å": {"H108": "O104 1.02", "In112": "O98 2.09, O137 2.29, O104 2.35, C113 2.16, C117 2.70, N120 2.42", "O135": "O136 1.34", "O137": "O136 1.35, In112 2.29"}, "bader_charges_e": {"H108": 0.66, "In112": 1.67, "O135": -0.4, "O137": -0.45, "sum over the atoms from the gas": -0.75}, "moments_muB": {"cell": 0.0, "C117": 0.55, "O136": -0.37, "O135": -0.3, "O137": -0.17}, "gap_eV": {"r²SCAN+rVV10": 1.85, "HSE06-D3(BJ)": 2.9}, "dipole_e_Å": 0.5, "other_bonds_since_the_reactants": "O104–In112 and In112–O137 formed, and In112–C117 parted"}, {"state": "the surface after the step", "is": "a minimum", "energy_eV": -3.06, "lengths_Å": {"In112–O135": 2.08, "C113–O137": 1.42, "In112–C113": 4.44}, "bonded_neighbours_Å": {"In112": "O98 2.03, O135 2.08, O104 2.49, C117 2.15, N120 2.40", "C113": "H114 1.09, H115 1.09, H116 1.09, O137 1.42", "O135": "O136 1.44, In112 2.08", "O137": "C113 1.42, O136 1.44"}, "bader_charges_e": {"In112": 1.68, "C113": 0.51, "O135": -0.64, "O137": -0.57, "sum over the atoms from the gas": -1.3}, "gap_eV": {"r²SCAN+rVV10": 4.54, "HSE06-D3(BJ)": 5.72}, "band_edges_from_the_vacuum_eV": {"r²SCAN+rVV10": {"highest_filled": -5.65, "lowest_empty": -1.11}, "HSE06-D3(BJ)": {"highest_filled": -6.62, "lowest_empty": -0.9}}, "dipole_e_Å": 0.54}]}, "structures": {"about": "Positions in Å of the reacting groups and the atoms that hold them, with the vacuum along +z. The slab is periodic in its plane, so two bonded atoms may be printed a cell apart. The minima and saddles are r²SCAN+rVV10's.", "the surface before the step": "O98 1.32 11.56 13.73; O104 4.72 11.47 14.17; In112 2.21 11.12 15.61; C113 2.58 13.03 16.51; H114 3.23 13.61 15.85; H115 1.65 13.58 16.63; H116 3.07 12.92 17.48; C117 2.49 8.97 15.68; N120 0.00 10.51 16.35", "the surface after the step": "O98 1.36 11.28 13.85; O104 4.73 11.44 14.11; In112 2.62 11.41 15.43; C113 5.01 15.15 15.42; H114 6.08 15.11 15.22; H115 4.46 15.05 14.48; H116 4.75 16.09 15.92; C117 3.33 9.83 16.71; N120 0.73 11.36 16.92; O135 2.68 13.49 15.39; O136 3.35 14.01 16.55; O137 4.76 14.03 16.26"}, "notes_on_the_results": {"doubts": ["In the adsorbed complex the surface's own atoms have moments of 0.8 μB in all, where they had almost none. So an electron has already passed, or a bond has opened, and any value that counts from that state isn't from the unreacted gas.", "One of the potential's lowest adsorbed complexes reacted as DFT relaxed it, by this step or another, so there may be a way with no barrier, or a deeper well before the saddle."]}, "run_times": ["search for the lowest product with the learned potential PET-MAD and D3(BJ), 2 runs (137 to 139 atoms): 899 to 1,037 s each on 16 vCPUs (AMD EPYC).", "first guesses at the step's saddles with the learned potential PET-MAD and D3(BJ), 3 runs (137 to 139 atoms): 493 to 813 s each on 16 vCPUs (AMD EPYC).", "relaxations with a learned potential, and not DFT, 4 runs (134 to 137 atoms): 13 to 46 s each on one shared H100.", "checks of the proposed structures with the learned potential PET-MAD and D3(BJ), 4 runs (137 to 139 atoms): 34 to 244 s each on 8 vCPUs (AMD EPYC, Intel Xeon).", "r²SCAN+rVV10 relaxation in our DFT code, with the learned potential PET-MAD choosing the steps, 18 runs (112 to 137 atoms): 32 to 762 s each on 16 vCPUs (AMD EPYC, Intel Xeon).", "r²SCAN+rVV10 single point in our DFT code, with a search for lower electronic states, 18 runs (112 to 137 atoms): 43 to 428 s each on 16 vCPUs (AMD EPYC, AMD EPYC 9755, Intel Xeon, Intel Xeon 6975P-C).", "r²SCAN+rVV10 relaxation of a molecule in our DFT code, with the learned potential PET-MAD choosing the steps, 3 runs (3 to 27 atoms): 18 to 97 s each on 8 vCPUs (AMD EPYC, Intel Xeon).", "r²SCAN+rVV10 single point of a molecule in our DFT code, with a search for lower electronic states, 3 runs (3 to 27 atoms): 31 to 103 s each on 8 vCPUs (AMD EPYC, Intel Xeon).", "search for the step's paths with the learned potential PET-MAD and D3(BJ), 2 runs (137 atoms): 5,605 to 7,133 s each on 16 vCPUs (AMD EPYC, Intel Xeon).", "searches for saddles and their ends with a learned potential, and not DFT, 6 runs (137 atoms): 15 to 1,134 s each on one shared H100.", "turning groups about their bonds, with no energies, 2 runs: 2 to 4 s each on 4 vCPUs (AMD EPYC, Intel Xeon).", "r²SCAN+rVV10 search for saddles and their ends in our DFT code, with the learned potential PET-MAD choosing the steps, 2 runs (137 atoms): 14,472 to 19,070 s each on 16 vCPUs (AMD EPYC).", "rev-vdW-DF2 single point in our DFT code, with a search for lower electronic states, 5 runs (134 to 137 atoms): 50 to 172 s each on 16 vCPUs (AMD EPYC, AMD EPYC 9755, Intel Xeon, Intel Xeon 6975P-C).", "RPBE single point in our DFT code, with a search for lower electronic states, 5 runs (134 to 137 atoms): 29 to 151 s each on 16 vCPUs (AMD EPYC, Intel Xeon, Intel Xeon 6975P-C).", "HSE06-D3(BJ) single point in our DFT code, with a search for lower electronic states, 5 runs (134 to 137 atoms): 15 to 28 s each on one H100.", "ωB97M-V single point in our DFT code, with a search for lower electronic states, 5 runs (134 to 137 atoms): 28 to 40 s each on one H100.", "rev-vdW-DF2 single point of a molecule in our DFT code, with a search for lower electronic states (3 atoms): 19 s on 8 vCPUs (AMD EPYC).", "RPBE single point of a molecule in our DFT code, with a search for lower electronic states (3 atoms): 10 s on 8 vCPUs (AMD EPYC).", "HSE06-D3(BJ) single point of a molecule in our DFT code, with a search for lower electronic states (3 atoms): 12 s on 8 vCPUs (AMD EPYC).", "ωB97M-V single point of a molecule in our DFT code, with a search for lower electronic states (3 atoms): 31 s on 8 vCPUs (AMD EPYC).", "r²SCAN+rVV10 force constants by finite differences in our DFT code, 4 runs (134 to 137 atoms): 784 to 2,152 s each on 16 vCPUs (AMD EPYC, Intel Xeon, Intel Xeon 6975P-C).", "r²SCAN+rVV10 force constants by finite differences in our DFT code (3 atoms): 103 s on 8 vCPUs (AMD EPYC)."]}